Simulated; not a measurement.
{"material": "amorphous Al₃₉Sn₃₆In₂₅ oxide", "family": "amorphous oxide semiconductors", "design": {"base": "In", "second": "Al", "second_percent": 39, "third": "Sn", "third_percent": 36, "fourth": null, "fourth_percent": 0}, "nominal_atomic_percent": {"Al": 14.55, "In": 9.33, "O": 62.69, "Sn": 13.43}, "method": "One cell of this glass, which learned potentials quenched from the melt and DFT then relaxed. One cell's values scatter about the glass's. Springs kept the hot anions from pairing. So fast a quench leaves more disorder than a real glass has, and the composition may really crystallise or unmix. VASP then calculated the cells in r²SCAN+rVV10 at one k-point, without spin. A cell counts as relaxed if no force is over 0.15 eV/Å. A learned potential proposes how the ions follow a strain or a field, and directions in which it slides are pinned. That can leave one cell's modulus a fifth too high. The moduli are Voigt's averages, an upper bound. Neighbours are counted within 1.32 times the cation's usual distance to its three nearest anions, and their means are over the cations. The mean bond length averages each kind of bond's median. The formation energy is from the elements' crystals and molecules, whose runs had their own cutoff and k-meshes, with no correction. The electrons' responses are plain r²SCAN's. The spectrum is of independent electrons on a finer mesh, with the empty bands raised by HSE06's shift. Tauc's line is fitted where α is 30,000 to 200,000 per cm, and no gap is given where it ends well below the cells' lowest transitions. The index is at 633 nm, from ε∞ in a finite field, with that spectrum's dispersion.", "check_against_measurements": {"summary": "Against measurements on dense films and bulk glasses of oxides and oxynitrides, this method's mean error, and its root-mean-square error in a change, were: density 1% low and 5% (45 cases); Young's modulus 18% low and 21% (29 cases); index 1% high and 3% (34 cases); dielectric constant κ 3% low and 37% (76 cases); Tauc gap 13% low and 23% (31 cases, and 1 with no value). Over amorphous materials of all sorts, they were 1% high and 2% for 50 bond lengths, and 1% high and 13% for 53 coordination numbers. No formation energy or thermal conductivity was compared.", "properties": {"density": {"bar": "met", "least_change_taken_as_resolved": "12%"}, "Young's modulus": {"bar": "missed, with an error in a change of 21% (23% among films), against a bar of 11% and 64% for predicting no change", "least_change_taken_as_resolved": "26%"}, "refractive index": {"bar": "missed, with an error in a change of 4.1% among films, against a bar of 3.5% and 19% for predicting no change", "least_change_taken_as_resolved": "7%"}, "dielectric constant κ": {"bar": "missed, with an error in a change of 37% (45% among films), against a bar of 15% and 90% for predicting no change", "least_change_taken_as_resolved": "57%"}, "mean bond length": {"bar": "missed, with an error in a change of 2.7% among films, against a bar of 2% and 22% for predicting no change", "least_change_taken_as_resolved": "4%"}, "mean coordination number": {"bar": "missed, with an error in a change of 13% (15% among films), against a bar of 10% and 69% for predicting no change", "least_change_taken_as_resolved": "17%"}}}, "atoms_in_the_cell": {"Al": 14, "In": 10, "O": 62, "Sn": 13}, "density_g_per_cm3": 5.554, "youngs_modulus_gpa": 117.931, "mean_coordination": 5.324, "mean_bond_length_angstrom": 2.015, "formation_energy_ev_per_atom": -2.257, "bulk_modulus_gpa": 108.914, "shear_modulus_gpa": 44.687, "failures": [], "structure_from_the_learned_potential": {"cubic_cell_side_angstrom": 10.672, "positions_angstrom": {"Al": [[4.882, 8.192, 10.233], [8.938, 3.46, 9.957], [2.615, 9.509, 0.473], [6.573, 6.283, 5.807], [7.487, 9.639, 1.119], [10.548, 3.17, 2.566], [7.034, 3.27, 6.994], [4.03, 3.032, 7.445], [10.505, 5.29, 0.843], [8.095, 3.016, 4.141], [9.536, 0.401, 3.975], [3.95, 0.712, 9.489], [1.659, 0.471, 2.92], [4.372, 6.268, 8.239]], "In": [[5.506, 4.144, 10.164], [10.085, 9.435, 9.199], [3.006, 2.692, 1.01], [8.57, 9.229, 6.392], [2.366, 2.789, 4.536], [1.402, 7.418, 6.722], [1.291, 4.803, 8.65], [5.557, 4.41, 2.705], [6.955, 0.79, 9.028], [9.614, 1.825, 7.324]], "O": [[0.725, 2.99, 7.559], [6.417, 3.344, 1.163], [7.257, 5.017, 7.024], [4.205, 9.866, 10.407], [0.048, 10.303, 2.885], [3.926, 4.678, 1.03], [3.098, 1.714, 8.197], [2.653, 9.861, 2.269], [0.595, 0.28, 8.076], [9.844, 7.125, 4.054], [8.539, 10.568, 8.019], [5.178, 0.138, 8.273], [1.805, 3.431, 10.186], [0.396, 3.481, 4.458], [0.924, 9.035, 0.049], [2.125, 0.758, 4.66], [0.669, 4.924, 2.425], [5.852, 5.023, 4.685], [7.095, 0.6, 0.406], [8.342, 8.606, 2.391], [1.215, 5.939, 10.659], [7.587, 4.759, 9.947], [1.977, 6.251, 5.024], [9.283, 1.997, 3.253], [3.533, 4.12, 3.514], [6.219, 10.199, 2.427], [3.422, 7.781, 0.532], [3.772, 6.736, 3.162], [6.545, 2.491, 3.523], [4.013, 1.624, 2.424], [4.298, 9.151, 4.78], [7.956, 7.257, 6.496], [6.403, 9.544, 6.191], [10.203, 0.529, 5.631], [8.669, 7.416, 9.179], [9.905, 4.825, 9.149], [6.551, 8.45, 0.187], [1.325, 2.105, 2.332], [4.366, 4.451, 8.465], [1.306, 7.559, 2.377], [8.698, 4.709, 3.82], [9.89, 1.956, 9.58], [5.442, 6.351, 9.867], [2.546, 6.321, 8.043], [4.689, 8.05, 8.446], [9.355, 6.627, 1.158], [1.326, 8.811, 5.008], [4.852, 6.52, 6.456], [3.139, 3.856, 6.157], [9.701, 3.707, 0.964], [7.747, 2.683, 8.551], [6.713, 7.391, 4.3], [9.119, 9.618, 0.329], [4.776, 2.029, 10.363], [2.32, 0.697, 10.521], [2.668, 9.37, 7.222], [6.76, 6.045, 1.817], [8.268, 2.678, 5.878], [10.485, 8.671, 7.241], [8.176, 10.132, 4.524], [5.54, 2.503, 6.864], [10.56, 5.783, 6.63]], "Sn": [[10.333, 8.612, 1.649], [6.308, 9.346, 4.192], [7.451, 6.635, 10.628], [0.089, 5.439, 4.507], [8.186, 6.648, 3.07], [1.223, 1.818, 9.194], [2.614, 6.188, 1.411], [1.257, 10.404, 6.242], [4.629, 9.364, 6.982], [3.848, 5.43, 5.001], [5.887, 1.503, 1.789], [8.89, 5.997, 7.784], [2.717, 8.363, 3.669]]}}, "structure_relaxed_by_dft": {"cubic_cell_side_angstrom": 10.668, "positions_angstrom": {"Al": [[4.88, 8.187, 10.228], [8.938, 3.459, 9.955], [2.614, 9.5, 0.469], [6.566, 6.278, 5.81], [7.48, 9.635, 1.124], [10.546, 3.173, 2.567], [7.024, 3.263, 6.991], [4.017, 3.029, 7.433], [10.503, 5.288, 0.841], [8.089, 3.017, 4.142], [9.537, 0.402, 3.968], [3.947, 0.71, 9.479], [1.662, 0.47, 2.908], [4.366, 6.268, 8.237]], "In": [[5.506, 4.135, 10.152], [10.079, 9.435, 9.201], [3.004, 2.691, 1.0], [8.569, 9.217, 6.39], [2.372, 2.791, 4.526], [1.402, 7.428, 6.73], [1.292, 4.801, 8.635], [5.555, 4.418, 2.698], [6.952, 0.79, 9.041], [9.603, 1.811, 7.32]], "O": [[0.722, 2.985, 7.545], [6.42, 3.338, 1.161], [7.252, 5.009, 7.019], [4.206, 9.863, 10.402], [0.052, 10.299, 2.879], [3.928, 4.674, 1.018], [3.09, 1.7, 8.175], [2.655, 9.851, 2.266], [0.594, 0.269, 8.072], [9.839, 7.129, 4.071], [8.532, 10.565, 8.016], [5.177, 0.146, 8.266], [1.81, 3.427, 10.165], [0.402, 3.485, 4.453], [0.926, 9.02, 0.044], [2.13, 0.758, 4.651], [0.675, 4.926, 2.423], [5.852, 5.02, 4.684], [7.097, 0.603, 0.422], [8.335, 8.593, 2.388], [1.217, 5.925, 10.648], [7.587, 4.756, 9.944], [1.982, 6.265, 5.023], [9.283, 2.002, 3.257], [3.535, 4.125, 3.505], [6.22, 10.195, 2.436], [3.419, 7.773, 0.527], [3.773, 6.735, 3.157], [6.543, 2.474, 3.53], [4.011, 1.62, 2.417], [4.297, 9.136, 4.78], [7.941, 7.253, 6.507], [6.408, 9.571, 6.195], [10.206, 0.536, 5.623], [8.665, 7.41, 9.189], [9.903, 4.817, 9.14], [6.544, 8.447, 0.191], [1.328, 2.107, 2.334], [4.352, 4.449, 8.454], [1.298, 7.552, 2.381], [8.687, 4.707, 3.823], [9.885, 1.952, 9.579], [5.436, 6.34, 9.858], [2.544, 6.331, 8.047], [4.701, 8.05, 8.44], [9.352, 6.618, 1.163], [1.324, 8.814, 5.017], [4.847, 6.523, 6.454], [3.128, 3.864, 6.151], [9.702, 3.703, 0.965], [7.736, 2.683, 8.553], [6.711, 7.392, 4.308], [9.112, 9.619, 0.332], [4.777, 2.035, 10.336], [2.318, 0.696, 10.513], [2.673, 9.378, 7.223], [6.754, 6.048, 1.826], [8.264, 2.681, 5.878], [10.468, 8.654, 7.254], [8.184, 10.116, 4.515], [5.528, 2.502, 6.849], [10.557, 5.781, 6.633]], "Sn": [[10.329, 8.603, 1.647], [6.306, 9.343, 4.2], [7.441, 6.629, 10.634], [0.097, 5.444, 4.515], [8.184, 6.643, 3.082], [1.218, 1.813, 9.182], [2.612, 6.179, 1.41], [1.27, 10.418, 6.237], [4.634, 9.365, 6.982], [3.848, 5.433, 4.998], [5.891, 1.502, 1.806], [8.883, 5.996, 7.788], [2.709, 8.356, 3.672]]}}, "run_times": ["melt and quench on the learned potential PET-MAD-S 1.6 (with VASP's single points, to correct its pressure), 6 runs (99 to 102 atoms): 2,372 to 5,598 s each on 16 vCPUs (AMD EPYC, Intel Xeon).", "r²SCAN+rVV10 relaxation in VASP, 6 runs (99 to 102 atoms): 382 to 778 s each on 16 vCPUs (AMD EPYC).", "r²SCAN response to a field in VASP, 4 runs (99 to 102 atoms): 1,986 to 3,472 s each on 16 vCPUs (AMD EPYC, Intel Xeon).", "r²SCAN+rVV10 force constants in VASP, 4 runs (99 to 102 atoms): 699 to 1,186 s each on 16 vCPUs (AMD EPYC).", "r²SCAN+rVV10 elastic constants in VASP, 6 runs (99 to 102 atoms): 990 to 1,863 s each on 16 vCPUs (AMD EPYC, Intel Xeon).", "HSE06 levels in VASP, 4 runs (99 to 102 atoms): 213 to 315 s each on 16 vCPUs (AMD EPYC, Intel Xeon).", "r²SCAN optical spectrum in VASP, 4 runs (99 to 102 atoms): 1,104 to 2,077 s each on 16 vCPUs (AMD EPYC, Intel Xeon)."]}